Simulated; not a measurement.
{"formula": "Cs5CaNi4F15", "space_group": "P6_3/mmc", "property": "band gap", "method": {"name": "HSE06, without phonons or spin–orbit coupling", "program": "dft", "known_error": "In our tests on 44 magnetic insulators of 3d metals, HSE06 missed the measured gap, mostly an edge of absorption, by 0.7 eV on average, and was usually too wide."}, "notes": ["Excitations within a partly filled d shell can absorb light far below this gap.", "The remaining notes are on the crystal's structure and ground state.", "r²SCAN+U can choose the wrong magnetic order, or give one to a crystal that really has none."], "caution": "The crystal's structure or ground state is in some doubt; see the notes after the results.", "structure": {"cell": {"a": 6.226, "c": 25.256}, "sites": [["Cs", "2c", "1/3", "2/3", 0.25], ["Cs", "4e", 0, 0, 0.1555], ["Cs", "4f", "1/3", "2/3", 0.058], ["Ca", "2a", 0, 0, 0], ["Ni", "4f", "1/3", "2/3", 0.5913], ["Ni", "4f", "1/3", "2/3", 0.6975], ["F", "6h", 0.8088, 0.6176, 0.25], ["F", "12k", 0.175, 0.35, 0.5498], ["F", "12k", 0.4749, 0.9498, 0.6465]], "relaxed_in": "r²SCAN+U (U = 2.4 eV on Ni)", "starting_structure": "a measured one from the Crystallography Open Database"}, "values": {"band_gap_eV": 6.33, "gap_type": "direct", "valence_top_at": "M", "conduction_bottom_at": "M", "least_direct_gap_eV": 6.33, "sizes_of_the_largest_moments_within_atomic_spheres_μB": {"Ni": 1.76}}, "ground_state": {"method": "r²SCAN+U", "program": "dft", "energy_above_hull_meV_per_atom": 1, "band_gap_eV": 5.21, "magnetic_order": "ferromagnetic", "kind_of_order_is_decided_in_this_method": false}, "notes_on_the_results": {"notes": ["Both edges belong to the minority spin.", "The valence bands are as high at Γ, to within 0.01 eV.", "The remaining notes are on the crystal's structure and ground state.", "The magnetic order is undecided, since the lowest states are too close to rank with confidence."]}, "run_times": {"this_property": ["HSE06 single point with band energies (50 atoms, 9 k-points, bands at 4 k-points, spin-polarised): 1.9 min on 32 vCPUs (Intel Xeon)."]}}